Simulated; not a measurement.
{"material": "amorphous Al₀.₆Sn₀.₄O₁.₀₃N₀.₄₄ on GaN", "family": "amorphous insulators on GaN and silicon carbide", "design": {"channel": "GaN", "host": "Al", "guest": "Sn", "share": 0.4, "nitrogen": 0.3}, "what": "one periodic stack of amorphous Al₀.₆Sn₀.₄O₁.₀₃N₀.₄₄ and GaN(0001), with two interfaces", "formula": "Al32Ga120Sn21H18N146O60", "method": "Quenched from the melt with the learned potential PET-MAD, and partly relaxed in r²SCAN with the channel's inner planes held. The barriers use this stack's line-up, HSE06 edges for the channel, and dielectric-dependent PBE0 edges for the vibrating glass. The channel is two mirrored halves, whose backs are capped with hydrogen and face each other across a gap.", "check_against_measurements": {"summary": "Barriers for holes were compared with 18 photoemission values from three groups, mostly of simple oxides on GaN. A change of insulator within one group's values was 0.63 eV off, against 1.03 eV for predicting no change, but among the metal oxides alone it was hardly better than predicting no change. Barriers for electrons failed the same check (1.6 eV off, no better than no change), and oxynitrides, the interface's own dipole and the other properties are unchecked.", "properties": {"barrier for holes": {"bar": "missed, with an error in a change of 0.63 eV, where 0.5 was allowed and predicting no change gives 1.03", "least_change_taken_as_resolved": "0.65 eV"}}, "failed": {"barrier for electrons": "an error in a change of 1.63 eV, against a bar of 0.50 and 1.60 for predicting no change"}}, "caveats": ["By our own rule, a cell is partly crystallised if its cations' strongest Bragg peak is over half a perfect crystal's. Glassy ones have 0.15 to 0.4 of it, and some lie between.", "The hybrid's gaps of these glasses can miss those of real films by about 2 eV either way. Silica's is 9.9 eV against a measured 8.9 (Afanas'ev and Stesmans, 2000), and MgO's barriers on GaN are 2.3 eV for holes and 0.1 for electrons, against a measured 1.2 and 2.8 (Supardan and colleagues, 2019)."], "caution": "Some of these results are doubtful; see the notes after them.", "against_photoemission": "This very pair wasn't compared. In the check's Al₂O₃ on GaN, the insulator's conduction edge over the channel's valence edge is 0.13 eV above the median of 3 series of measurements (whose values span 0.8 eV), and the barrier for holes is within 0.1 eV of the median of 2 series of measurements (whose values span 0.8 eV). In the check's Al₀.₆₄Ti₀.₃₆O₁.₆₈ on GaN, the insulator's conduction edge over the channel's valence edge is 1.55 eV above one group's measured value, and the barrier for holes is 0.66 eV above one group's measured value. Nitrogen moves the valence edge, and this design may miss by another amount.", "quench_ps": 13.8, "partly_crystallised": false, "strongest_bragg_peak_of_the_cations": 0.17, "barriers_ev": {"electrons": null, "holes": null}, "r2scan_gap_at_one_k_point_ev": 0.018, "largest_force_left_ev_angstrom": 0.1, "structure_from_learned_potential": {"lattice_angstrom": [[9.567, 5.524, 0.0], [-9.567, 5.524, 0.0], [0.0, 0.0, 47.183]], "sites_fractional": [["Ga", 0.0035, 0.5064, 0.5951], ["Ga", 0.1762, 0.8391, 0.5967], ["Ga", 0.0024, 0.0081, 0.5976], ["Ga", 0.1678, 0.3349, 0.5961], ["Ga", 0.337, 0.6675, 0.5945], ["Ga", 0.3333, 0.1692, 0.5961], ["Ga", 0.5034, 0.5008, 0.5921], ["Ga", 0.6696, 0.8357, 0.5955], ["Ga", 0.5067, 0.0083, 0.5935], ["Ga", 0.671, 0.338, 0.5938], ["Ga", 0.839, 0.6751, 0.5978], ["Ga", 0.8374, 0.1719, 0.5939], ["N", 0.1708, 0.6696, 0.5806], ["N", 0.3379, 0.005, 0.5811], ["N", 0.1666, 0.1691, 0.5812], ["N", 0.336, 0.5006, 0.5804], ["N", 0.5039, 0.8375, 0.5814], ["N", 0.5016, 0.3328, 0.5805], ["N", 0.6731, 0.672, 0.581], ["N", 0.8347, 0.0021, 0.5813], ["N", 0.6711, 0.1728, 0.58], ["N", 0.8379, 0.5079, 0.5815], ["N", 0.0058, 0.8408, 0.5833], ["N", 0.0022, 0.3395, 0.5811], ["Ga", 0.1671, 0.6672, 0.54], ["Ga", 0.3332, 0.0004, 0.5401], ["Ga", 0.1662, 0.1667, 0.5404], ["Ga", 0.3329, 0.4996, 0.5396], ["Ga", 0.5007, 0.8336, 0.54], ["Ga", 0.4996, 0.3323, 0.5396], ["Ga", 0.6687, 0.6681, 0.5399], ["Ga", 0.8339, 0.9999, 0.5402], ["Ga", 0.6673, 0.1674, 0.5393], ["Ga", 0.8345, 0.5018, 0.5402], ["Ga", 0.0009, 0.8347, 0.5413], ["Ga", 0.0008, 0.3346, 0.54], ["N", 0.0, 0.5, 0.526], ["N", 0.1667, 0.8333, 0.526], ["N", 0.0, 0.0, 0.526], ["N", 0.1667, 0.3333, 0.526], ["N", 0.3333, 0.6667, 0.526], ["N", 0.3333, 0.1667, 0.526], ["N", 0.5, 0.5, 0.526], ["N", 0.6667, 0.8333, 0.526], ["N", 0.5, 0.0, 0.526], ["N", 0.6667, 0.3333, 0.526], ["N", 0.8333, 0.6667, 0.526], ["N", 0.8333, 0.1667, 0.526], ["Ga", 0.0, 0.5, 0.4846], ["Ga", 0.1667, 0.8333, 0.4846], ["Ga", 0.0, 0.0, 0.4846], ["Ga", 0.1667, 0.3333, 0.4846], ["Ga", 0.3333, 0.6667, 0.4846], ["Ga", 0.3333, 0.1667, 0.4846], ["Ga", 0.5, 0.5, 0.4846], ["Ga", 0.6667, 0.8333, 0.4846], ["Ga", 0.5, 0.0, 0.4846], ["Ga", 0.6667, 0.3333, 0.4846], ["Ga", 0.8333, 0.6667, 0.4846], ["Ga", 0.8333, 0.1667, 0.4846], ["N", 0.1667, 0.6667, 0.471], ["N", 0.3333, 1.0, 0.471], ["N", 0.1667, 0.1667, 0.471], ["N", 0.3333, 0.5, 0.471], ["N", 0.5, 0.8333, 0.471], ["N", 0.5, 0.3333, 0.471], ["N", 0.6667, 0.6667, 0.471], ["N", 0.8333, 1.0, 0.471], ["N", 0.6667, 0.1667, 0.471], ["N", 0.8333, 0.5, 0.471], ["N", 0.0, 0.8333, 0.471], ["N", 1.0, 0.3333, 0.471], ["Ga", 0.1667, 0.6667, 0.4295], ["Ga", 0.3333, 1.0, 0.4295], ["Ga", 0.1667, 0.1667, 0.4295], ["Ga", 0.3333, 0.5, 0.4295], ["Ga", 0.5, 0.8333, 0.4295], ["Ga", 0.5, 0.3333, 0.4295], ["Ga", 0.6667, 0.6667, 0.4295], ["Ga", 0.8333, 1.0, 0.4295], ["Ga", 0.6667, 0.1667, 0.4295], ["Ga", 0.8333, 0.5, 0.4295], ["Ga", 0.0, 0.8333, 0.4295], ["Ga", 1.0, 0.3333, 0.4295], ["N", 0.0, 0.5, 0.416], ["N", 0.1667, 0.8333, 0.416], ["N", 0.0, 0.0, 0.416], ["N", 0.1667, 0.3333, 0.416], ["N", 0.3333, 0.6667, 0.416], ["N", 0.3333, 0.1667, 0.416], ["N", 0.5, 0.5, 0.416], ["N", 0.6667, 0.8333, 0.416], ["N", 0.5, 0.0, 0.416], ["N", 0.6667, 0.3333, 0.416], ["N", 0.8333, 0.6667, 0.416], ["N", 0.8333, 0.1667, 0.416], ["Ga", 0.0, 0.5, 0.3745], ["Ga", 0.1667, 0.8333, 0.3745], ["Ga", 0.0, 0.0, 0.3745], ["Ga", 0.1667, 0.3333, 0.3745], ["Ga", 0.3333, 0.6667, 0.3745], ["Ga", 0.3333, 0.1667, 0.3745], ["Ga", 0.5, 0.5, 0.3745], ["Ga", 0.6667, 0.8333, 0.3745], ["Ga", 0.5, 0.0, 0.3745], ["Ga", 0.6667, 0.3333, 0.3745], ["Ga", 0.8333, 0.6667, 0.3745], ["Ga", 0.8333, 0.1667, 0.3745], ["N", 0.1667, 0.6667, 0.3609], ["N", 0.3333, 1.0, 0.3609], ["N", 0.1667, 0.1667, 0.3609], ["N", 0.3333, 0.5, 0.3609], ["N", 0.5, 0.8333, 0.3609], ["N", 0.5, 0.3333, 0.3609], ["N", 0.6667, 0.6667, 0.3609], ["N", 0.8333, 1.0, 0.3609], ["N", 0.6667, 0.1667, 0.3609], ["N", 0.8333, 0.5, 0.3609], ["N", 0.0, 0.8333, 0.3609], ["N", 1.0, 0.3333, 0.3609], ["H", 0.3333, 1.0, 0.3393], ["H", 0.1667, 0.1667, 0.3393], ["H", 0.3333, 0.5, 0.3393], ["H", 0.5, 0.8333, 0.3393], ["H", 0.6667, 0.6667, 0.3393], ["H", 0.6667, 0.1667, 0.3393], ["H", 0.8333, 0.5, 0.3393], ["H", 0.0, 0.8333, 0.3393], ["H", 1.0, 0.3333, 0.3393], ["Ga", 1.0, 0.4927, 0.9995], ["Ga", 0.173, 0.8305, 0.9988], ["Ga", 0.003, 0.9975, 0.9984], ["Ga", 0.1659, 0.3295, 0.0001], ["Ga", 0.3349, 0.6608, 0.9989], ["Ga", 0.3325, 0.1618, 0.0009], ["Ga", 0.4969, 0.4921, 0.9992], ["Ga", 0.6704, 0.8287, 0.9975], ["Ga", 0.5039, 0.9968, 0.9993], ["Ga", 0.6621, 0.3305, 0.0003], ["Ga", 0.8422, 0.6656, 0.0017], ["Ga", 0.8318, 0.1689, 0.0002], ["N", 0.1678, 0.6613, 0.0132], ["N", 0.3357, 0.9963, 0.0139], ["N", 0.1669, 0.1652, 0.0139], ["N", 0.3335, 0.496, 0.0134], ["N", 0.5035, 0.8267, 0.0129], ["N", 0.4966, 0.3294, 0.0146], ["N", 0.6688, 0.6613, 0.0126], ["N", 0.8336, 0.9991, 0.0119], ["N", 0.6652, 0.1654, 0.0143], ["N", 0.8335, 0.4936, 0.0137], ["N", 0.0064, 0.8322, 0.0142], ["N", 0.0013, 0.3303, 0.0143], ["Ga", 0.167, 0.6663, 0.0544], ["Ga", 0.3337, 0.9993, 0.0548], ["Ga", 0.1665, 0.1665, 0.0548], ["Ga", 0.3335, 0.4998, 0.0546], ["Ga", 0.5007, 0.8324, 0.0542], ["Ga", 0.4996, 0.333, 0.0552], ["Ga", 0.6665, 0.6661, 0.0543], ["Ga", 0.8333, 0.9996, 0.0539], ["Ga", 0.6662, 0.1663, 0.055], ["Ga", 0.8334, 0.4986, 0.0549], ["Ga", 0.0017, 0.8339, 0.0549], ["Ga", 0.0003, 0.3332, 0.0551], ["N", 0.0, 0.5, 0.0686], ["N", 0.1667, 0.8333, 0.0686], ["N", 0.0, 0.0, 0.0686], ["N", 0.1667, 0.3333, 0.0686], ["N", 0.3333, 0.6667, 0.0686], ["N", 0.3333, 0.1667, 0.0686], ["N", 0.5, 0.5, 0.0686], ["N", 0.6667, 0.8333, 0.0686], ["N", 0.5, 0.0, 0.0686], ["N", 0.6667, 0.3333, 0.0686], ["N", 0.8333, 0.6667, 0.0686], ["N", 0.8333, 0.1667, 0.0686], ["Ga", 0.0, 0.5, 0.1101], ["Ga", 0.1667, 0.8333, 0.1101], ["Ga", 0.0, 0.0, 0.1101], ["Ga", 0.1667, 0.3333, 0.1101], ["Ga", 0.3333, 0.6667, 0.1101], ["Ga", 0.3333, 0.1667, 0.1101], ["Ga", 0.5, 0.5, 0.1101], ["Ga", 0.6667, 0.8333, 0.1101], ["Ga", 0.5, 0.0, 0.1101], ["Ga", 0.6667, 0.3333, 0.1101], ["Ga", 0.8333, 0.6667, 0.1101], ["Ga", 0.8333, 0.1667, 0.1101], ["N", 0.1667, 0.6667, 0.1237], ["N", 0.3333, 1.0, 0.1237], ["N", 0.1667, 0.1667, 0.1237], ["N", 0.3333, 0.5, 0.1237], ["N", 0.5, 0.8333, 0.1237], ["N", 0.5, 0.3333, 0.1237], ["N", 0.6667, 0.6667, 0.1237], ["N", 0.8333, 1.0, 0.1237], ["N", 0.6667, 0.1667, 0.1237], ["N", 0.8333, 0.5, 0.1237], ["N", 0.0, 0.8333, 0.1237], ["N", 1.0, 0.3333, 0.1237], ["Ga", 0.1667, 0.6667, 0.1651], ["Ga", 0.3333, 1.0, 0.1651], ["Ga", 0.1667, 0.1667, 0.1651], ["Ga", 0.3333, 0.5, 0.1651], ["Ga", 0.5, 0.8333, 0.1651], ["Ga", 0.5, 0.3333, 0.1651], ["Ga", 0.6667, 0.6667, 0.1651], ["Ga", 0.8333, 1.0, 0.1651], ["Ga", 0.6667, 0.1667, 0.1651], ["Ga", 0.8333, 0.5, 0.1651], ["Ga", 0.0, 0.8333, 0.1651], ["Ga", 1.0, 0.3333, 0.1651], ["N", 0.0, 0.5, 0.1787], ["N", 0.1667, 0.8333, 0.1787], ["N", 0.0, 0.0, 0.1787], ["N", 0.1667, 0.3333, 0.1787], ["N", 0.3333, 0.6667, 0.1787], ["N", 0.3333, 0.1667, 0.1787], ["N", 0.5, 0.5, 0.1787], ["N", 0.6667, 0.8333, 0.1787], ["N", 0.5, 0.0, 0.1787], ["N", 0.6667, 0.3333, 0.1787], ["N", 0.8333, 0.6667, 0.1787], ["N", 0.8333, 0.1667, 0.1787], ["Ga", 0.0, 0.5, 0.2202], ["Ga", 0.1667, 0.8333, 0.2202], ["Ga", 0.0, 0.0, 0.2202], ["Ga", 0.1667, 0.3333, 0.2202], ["Ga", 0.3333, 0.6667, 0.2202], ["Ga", 0.3333, 0.1667, 0.2202], ["Ga", 0.5, 0.5, 0.2202], ["Ga", 0.6667, 0.8333, 0.2202], ["Ga", 0.5, 0.0, 0.2202], ["Ga", 0.6667, 0.3333, 0.2202], ["Ga", 0.8333, 0.6667, 0.2202], ["Ga", 0.8333, 0.1667, 0.2202], ["N", 0.1667, 0.6667, 0.2337], ["N", 0.3333, 1.0, 0.2337], ["N", 0.1667, 0.1667, 0.2337], ["N", 0.3333, 0.5, 0.2337], ["N", 0.5, 0.8333, 0.2337], ["N", 0.5, 0.3333, 0.2337], ["N", 0.6667, 0.6667, 0.2337], ["N", 0.8333, 1.0, 0.2337], ["N", 0.6667, 0.1667, 0.2337], ["N", 0.8333, 0.5, 0.2337], ["N", 0.0, 0.8333, 0.2337], ["N", 1.0, 0.3333, 0.2337], ["H", 0.3333, 1.0, 0.2554], ["H", 0.1667, 0.1667, 0.2554], ["H", 0.3333, 0.5, 0.2554], ["H", 0.5, 0.8333, 0.2554], ["H", 0.6667, 0.6667, 0.2554], ["H", 0.6667, 0.1667, 0.2554], ["H", 0.8333, 0.5, 0.2554], ["H", 0.0, 0.8333, 0.2554], ["H", 1.0, 0.3333, 0.2554], ["Sn", 0.4813, 0.2941, 0.7625], ["Sn", 0.9884, 0.3797, 0.8318], ["O", 0.7722, 0.8111, 0.785], ["O", 0.6776, 0.8329, 0.6357], ["N", 0.3575, 0.8919, 0.8227], ["O", 0.1457, 0.4737, 0.9143], ["Al", 0.9862, 0.0953, 0.8411], ["Al", 0.3691, 0.593, 0.8353], ["O", 0.0611, 0.2353, 0.8142], ["Al", 0.8142, 0.0027, 0.6514], ["N", 0.3535, 0.3253, 0.9083], ["N", 0.0249, 0.989, 0.96], ["O", 0.1383, 0.051, 0.69], ["N", 0.3441, 0.4054, 0.6806], ["O", 0.153, 0.3517, 0.9611], ["O", 0.4828, 0.1809, 0.9171], ["O", 0.1668, 0.528, 0.6851], ["N", 0.9452, 0.1722, 0.918], ["O", 0.3203, 0.1509, 0.9614], ["O", 0.2044, 0.9644, 0.738], ["N", 0.5579, 0.5209, 0.7546], ["O", 0.42, 0.4671, 0.8459], ["O", 0.1896, 0.7909, 0.8708], ["Al", 0.8427, 0.7519, 0.6737], ["Sn", 0.6401, 0.1669, 0.941], ["O", 0.1617, 0.0502, 0.7982], ["Al", 0.1806, 0.9906, 0.9458], ["N", 0.7032, 0.5445, 0.9067], ["Sn", 0.1574, 0.7559, 0.7966], ["Al", 0.9253, 0.2492, 0.7258], ["O", 0.3895, 0.8222, 0.9087], ["Sn", 0.6445, 0.1263, 0.7618], ["O", 0.2338, 0.7787, 0.719], ["O", 0.9113, 0.7221, 0.8645], ["O", 0.0565, 0.5458, 0.8018], ["O", 0.5675, 0.0243, 0.8678], ["N", 0.1539, 0.3426, 0.6353], ["Al", 0.775, 0.9356, 0.7606], ["O", 0.9025, 0.1907, 0.8535], ["N", 0.5142, 0.9826, 0.9603], ["Sn", 0.7844, 0.1075, 0.8878], ["Al", 0.2528, 0.1437, 0.8856], ["N", 0.327, 0.5463, 0.7281], ["Al", 0.1729, 0.9054, 0.7], ["O", 0.8306, 0.3053, 0.8051], ["O", 0.6173, 0.3147, 0.962], ["O", 0.0189, 0.6591, 0.9101], ["Al", 0.291, 0.6671, 0.7071], ["O", 0.417, 0.0692, 0.7753], ["Al", 0.6743, 0.4929, 0.6476], ["N", 0.456, 0.7789, 0.685], ["O", 0.7161, 0.049, 0.6756], ["Al", 0.5185, 0.7868, 0.8934], ["O", 0.3715, 0.7881, 0.7703], ["Al", 0.6754, 0.1721, 0.6518], ["N", 0.1848, 0.8244, 0.9578], ["Al", 0.0561, 0.8206, 0.8902], ["N", 0.3406, 0.6592, 0.6349], ["Sn", 0.1371, 0.5959, 0.8836], ["N", 0.8461, 0.6582, 0.6386], ["Al", 0.0212, 0.6852, 0.6494], ["O", 0.943, 0.4839, 0.8648], ["Sn", 0.6848, 0.626, 0.9423], ["O", 0.3159, 0.5037, 0.7976], ["Al", 0.4861, 0.1396, 0.7014], ["O", 0.8079, 0.1531, 0.632], ["O", 0.92, 0.8549, 0.9051], ["O", 0.3183, 0.1679, 0.6341], ["O", 0.5193, 0.7338, 0.8118], ["N", 0.3651, 0.0979, 0.8612], ["Al", 0.7331, 0.6362, 0.7746], ["O", 0.7107, 0.8095, 0.9586], ["Sn", 0.5227, 0.4899, 0.8844], ["Al", 0.0002, 0.3341, 0.9413], ["O", 0.0042, 0.4975, 0.9595], ["N", 0.6565, 0.5964, 0.6807], ["O", 0.0261, 0.5302, 0.6357], ["Al", 0.0171, 0.6563, 0.9472], ["Sn", 0.8801, 0.9734, 0.9321], ["O", 0.008, 0.7606, 0.6841], ["Al", 0.8178, 0.5419, 0.8757], ["O", 0.5218, 0.0265, 0.6332], ["O", 0.8341, 0.2238, 0.9629], ["Sn", 0.3196, 0.4803, 0.9347], ["N", 0.714, 0.9019, 0.8976], ["Al", 0.2047, 0.4029, 0.7037], ["O", 0.8513, 0.9132, 0.6849], ["Al", 0.8091, 0.8152, 0.8743], ["Sn", 0.1977, 0.2089, 0.6575], ["Sn", 0.5678, 0.2093, 0.8772], ["O", 0.3443, 0.9934, 0.6831], ["O", 0.4571, 0.2669, 0.7196], ["O", 0.6699, 0.5875, 0.8098], ["Sn", 0.4396, 0.6281, 0.7631], ["O", 0.1142, 0.1075, 0.8631], ["Sn", 0.8808, 0.4482, 0.7737], ["Al", 0.4844, 0.8697, 0.8012], ["O", 0.652, 0.9874, 0.7881], ["Al", 0.3593, 0.8287, 0.945], ["O", 0.6168, 0.8047, 0.7416], ["O", 0.8627, 0.6525, 0.9623], ["O", 0.4096, 0.7336, 0.8616], ["Al", 0.3775, 0.8935, 0.863], ["N", 0.4879, 0.4743, 0.9585], ["O", 0.6801, 0.3427, 0.6331], ["O", 0.5375, 0.5109, 0.6306], ["Al", 0.335, 0.9111, 0.7461], ["O", 0.1851, 0.9892, 0.9082], ["N", 0.7416, 0.253, 0.9033], ["Sn", 0.6157, 0.938, 0.7096], ["O", 0.6332, 0.234, 0.6818], ["N", 0.6765, 0.3199, 0.7614], ["N", 0.185, 0.8253, 0.636], ["Al", 0.1657, 0.5033, 0.6479], ["Al", 0.4539, 0.2936, 0.9404], ["O", 0.2536, 0.2361, 0.7581], ["O", 0.9722, 0.4006, 0.7433], ["O", 0.1847, 0.5068, 0.8491], ["Al", 0.1367, 0.0454, 0.7599], ["Al", 0.9923, 0.0461, 0.7069], ["N", 0.4292, 0.2914, 0.8056], ["O", 0.4795, 0.623, 0.9089], ["Sn", 0.3672, 0.8613, 0.6538], ["O", 0.8807, 0.6252, 0.7683], ["N", 0.6388, 0.4068, 0.8585], ["N", 0.7835, 0.0847, 0.7385], ["Sn", 0.5023, 0.4732, 0.7103], ["O", 0.9667, 0.9902, 0.7446], ["O", 0.9827, 0.0347, 0.6362], ["O", 0.6472, 0.6885, 0.859], ["Al", 0.5524, 0.4381, 0.8283], ["Sn", 0.3431, 0.0746, 0.8175], ["O", 0.3425, 0.6648, 0.9591], ["N", 0.5061, 0.0238, 0.7283], ["Sn", 0.2449, 0.294, 0.7984], ["Al", 0.6978, 0.7605, 0.8222], ["O", 0.8442, 0.917, 0.8402], ["Sn", 0.501, 0.643, 0.6567], ["N", 0.046, 0.2321, 0.7036]]}, "structure_after_r2scan": {"lattice_angstrom": [[9.567, 5.524, 0.0], [-9.567, 5.524, 0.0], [0.0, 0.0, 47.183]], "sites_fractional": [["Ga", 0.0017, 0.5063, 0.5947], ["Ga", 0.1732, 0.8386, 0.5963], ["Ga", 0.001, 0.0088, 0.5973], ["Ga", 0.1675, 0.3356, 0.5953], ["Ga", 0.3354, 0.668, 0.5941], ["Ga", 0.3315, 0.1689, 0.5957], ["Ga", 0.5015, 0.5011, 0.5919], ["Ga", 0.6691, 0.8368, 0.5944], ["Ga", 0.5048, 0.0078, 0.5933], ["Ga", 0.6687, 0.3377, 0.594], ["Ga", 0.8363, 0.6736, 0.5976], ["Ga", 0.835, 0.1721, 0.5941], ["N", 0.1693, 0.6699, 0.5807], ["N", 0.336, 0.0044, 0.5813], ["N", 0.1653, 0.1692, 0.5812], ["N", 0.3347, 0.5014, 0.5803], ["N", 0.5028, 0.8378, 0.5814], ["N", 0.5, 0.3331, 0.5807], ["N", 0.6716, 0.6721, 0.581], ["N", 0.8343, 0.0036, 0.5814], ["N", 0.6694, 0.1729, 0.5803], ["N", 0.8361, 0.5073, 0.5817], ["N", 0.0033, 0.8406, 0.5836], ["N", 0.0008, 0.3392, 0.5813], ["Ga", 0.1669, 0.6673, 0.5397], ["Ga", 0.333, 0.0004, 0.54], ["Ga", 0.1661, 0.1666, 0.5401], ["Ga", 0.3328, 0.4997, 0.5393], ["Ga", 0.5004, 0.8338, 0.5397], ["Ga", 0.4995, 0.3323, 0.5395], ["Ga", 0.6686, 0.668, 0.5397], ["Ga", 0.8341, 0.0003, 0.54], ["Ga", 0.6671, 0.1676, 0.5392], ["Ga", 0.8341, 0.5016, 0.5401], ["Ga", 0.0004, 0.8346, 0.5411], ["Ga", 0.0005, 0.3345, 0.5398], ["N", 0.0, 0.5, 0.526], ["N", 0.1667, 0.8333, 0.526], ["N", 0.0, 0.0, 0.526], ["N", 0.1667, 0.3333, 0.526], ["N", 0.3333, 0.6667, 0.526], ["N", 0.3333, 0.1667, 0.526], ["N", 0.5, 0.5, 0.526], ["N", 0.6667, 0.8333, 0.526], ["N", 0.5, 0.0, 0.526], ["N", 0.6667, 0.3333, 0.526], ["N", 0.8333, 0.6667, 0.526], ["N", 0.8333, 0.1667, 0.526], ["Ga", 0.0, 0.5, 0.4846], ["Ga", 0.1667, 0.8333, 0.4846], ["Ga", 0.0, 0.0, 0.4846], ["Ga", 0.1667, 0.3333, 0.4846], ["Ga", 0.3333, 0.6667, 0.4846], ["Ga", 0.3333, 0.1667, 0.4846], ["Ga", 0.5, 0.5, 0.4846], ["Ga", 0.6667, 0.8333, 0.4846], ["Ga", 0.5, 0.0, 0.4846], ["Ga", 0.6667, 0.3333, 0.4846], ["Ga", 0.8333, 0.6667, 0.4846], ["Ga", 0.8333, 0.1667, 0.4846], ["N", 0.1667, 0.6667, 0.471], ["N", 0.3333, 1.0, 0.471], ["N", 0.1667, 0.1667, 0.471], ["N", 0.3333, 0.5, 0.471], ["N", 0.5, 0.8333, 0.471], ["N", 0.5, 0.3333, 0.471], ["N", 0.6667, 0.6667, 0.471], ["N", 0.8333, 1.0, 0.471], ["N", 0.6667, 0.1667, 0.471], ["N", 0.8333, 0.5, 0.471], ["N", 0.0, 0.8333, 0.471], ["N", 1.0, 0.3333, 0.471], ["Ga", 0.1667, 0.6667, 0.4295], ["Ga", 0.3333, 1.0, 0.4295], ["Ga", 0.1667, 0.1667, 0.4295], ["Ga", 0.3333, 0.5, 0.4295], ["Ga", 0.5, 0.8333, 0.4295], ["Ga", 0.5, 0.3333, 0.4295], ["Ga", 0.6667, 0.6667, 0.4295], ["Ga", 0.8333, 1.0, 0.4295], ["Ga", 0.6667, 0.1667, 0.4295], ["Ga", 0.8333, 0.5, 0.4295], ["Ga", 0.0, 0.8333, 0.4295], ["Ga", 1.0, 0.3333, 0.4295], ["N", 0.0, 0.5, 0.416], ["N", 0.1667, 0.8333, 0.416], ["N", 0.0, 0.0, 0.416], ["N", 0.1667, 0.3333, 0.416], ["N", 0.3333, 0.6667, 0.416], ["N", 0.3333, 0.1667, 0.416], ["N", 0.5, 0.5, 0.416], ["N", 0.6667, 0.8333, 0.416], ["N", 0.5, 0.0, 0.416], ["N", 0.6667, 0.3333, 0.416], ["N", 0.8333, 0.6667, 0.416], ["N", 0.8333, 0.1667, 0.416], ["Ga", 0.0, 0.5, 0.3745], ["Ga", 0.1667, 0.8333, 0.3745], ["Ga", 0.0, 0.0, 0.3745], ["Ga", 0.1667, 0.3333, 0.3745], ["Ga", 0.3333, 0.6667, 0.3745], ["Ga", 0.3333, 0.1667, 0.3745], ["Ga", 0.5, 0.5, 0.3745], ["Ga", 0.6667, 0.8333, 0.3745], ["Ga", 0.5, 0.0, 0.3745], ["Ga", 0.6667, 0.3333, 0.3745], ["Ga", 0.8333, 0.6667, 0.3745], ["Ga", 0.8333, 0.1667, 0.3745], ["N", 0.1667, 0.6667, 0.3609], ["N", 0.3333, 1.0, 0.3609], ["N", 0.1667, 0.1667, 0.3609], ["N", 0.3333, 0.5, 0.3609], ["N", 0.5, 0.8333, 0.3609], ["N", 0.5, 0.3333, 0.3609], ["N", 0.6667, 0.6667, 0.3609], ["N", 0.8333, 1.0, 0.3609], ["N", 0.6667, 0.1667, 0.3609], ["N", 0.8333, 0.5, 0.3609], ["N", 0.0, 0.8333, 0.3609], ["N", 1.0, 0.3333, 0.3609], ["H", 0.3333, 1.0, 0.3393], ["H", 0.1667, 0.1667, 0.3393], ["H", 0.3333, 0.5, 0.3393], ["H", 0.5, 0.8333, 0.3393], ["H", 0.6667, 0.6667, 0.3393], ["H", 0.6667, 0.1667, 0.3393], ["H", 0.8333, 0.5, 0.3393], ["H", 0.0, 0.8333, 0.3393], ["H", 1.0, 0.3333, 0.3393], ["Ga", 0.9977, 0.493, 1.0], ["Ga", 0.1706, 0.8305, 0.9988], ["Ga", 0.0006, 0.9981, 0.9985], ["Ga", 0.163, 0.3295, 0.0003], ["Ga", 0.3325, 0.6615, 0.9986], ["Ga", 0.33, 0.161, 0.0011], ["Ga", 0.4935, 0.4913, 0.9993], ["Ga", 0.668, 0.828, 0.9981], ["Ga", 0.5013, 0.9957, 0.9994], ["Ga", 0.6592, 0.33, 0.0007], ["Ga", 0.8392, 0.6648, 0.0021], ["Ga", 0.8292, 0.1686, 0.0006], ["N", 0.1659, 0.6617, 0.013], ["N", 0.3335, 0.996, 0.0138], ["N", 0.1647, 0.1651, 0.0137], ["N", 0.3308, 0.4964, 0.0131], ["N", 0.5012, 0.8261, 0.0128], ["N", 0.494, 0.3289, 0.0146], ["N", 0.6662, 0.6605, 0.0124], ["N", 0.8313, 0.9989, 0.0118], ["N", 0.6628, 0.1651, 0.0142], ["N", 0.8312, 0.4933, 0.0138], ["N", 0.004, 0.8325, 0.0138], ["N", 0.9987, 0.3301, 0.0142], ["Ga", 0.1669, 0.6665, 0.0545], ["Ga", 0.3334, 0.9992, 0.0549], ["Ga", 0.1663, 0.1666, 0.0549], ["Ga", 0.333, 0.5, 0.0547], ["Ga", 0.5002, 0.8322, 0.0544], ["Ga", 0.4991, 0.3329, 0.0554], ["Ga", 0.6661, 0.6659, 0.0545], ["Ga", 0.8331, 0.9997, 0.0541], ["Ga", 0.6657, 0.1663, 0.0551], ["Ga", 0.8331, 0.4986, 0.0552], ["Ga", 0.0016, 0.8341, 0.055], ["Ga", 0.0001, 0.3332, 0.0553], ["N", 0.0, 0.5, 0.0686], ["N", 0.1667, 0.8333, 0.0686], ["N", 0.0, 0.0, 0.0686], ["N", 0.1667, 0.3333, 0.0686], ["N", 0.3333, 0.6667, 0.0686], ["N", 0.3333, 0.1667, 0.0686], ["N", 0.5, 0.5, 0.0686], ["N", 0.6667, 0.8333, 0.0686], ["N", 0.5, 0.0, 0.0686], ["N", 0.6667, 0.3333, 0.0686], ["N", 0.8333, 0.6667, 0.0686], ["N", 0.8333, 0.1667, 0.0686], ["Ga", 0.0, 0.5, 0.1101], ["Ga", 0.1667, 0.8333, 0.1101], ["Ga", 0.0, 0.0, 0.1101], ["Ga", 0.1667, 0.3333, 0.1101], ["Ga", 0.3333, 0.6667, 0.1101], ["Ga", 0.3333, 0.1667, 0.1101], ["Ga", 0.5, 0.5, 0.1101], ["Ga", 0.6667, 0.8333, 0.1101], ["Ga", 0.5, 0.0, 0.1101], ["Ga", 0.6667, 0.3333, 0.1101], ["Ga", 0.8333, 0.6667, 0.1101], ["Ga", 0.8333, 0.1667, 0.1101], ["N", 0.1667, 0.6667, 0.1237], ["N", 0.3333, 1.0, 0.1237], ["N", 0.1667, 0.1667, 0.1237], ["N", 0.3333, 0.5, 0.1237], ["N", 0.5, 0.8333, 0.1237], ["N", 0.5, 0.3333, 0.1237], ["N", 0.6667, 0.6667, 0.1237], ["N", 0.8333, 1.0, 0.1237], ["N", 0.6667, 0.1667, 0.1237], ["N", 0.8333, 0.5, 0.1237], ["N", 0.0, 0.8333, 0.1237], ["N", 1.0, 0.3333, 0.1237], ["Ga", 0.1667, 0.6667, 0.1651], ["Ga", 0.3333, 1.0, 0.1651], ["Ga", 0.1667, 0.1667, 0.1651], ["Ga", 0.3333, 0.5, 0.1651], ["Ga", 0.5, 0.8333, 0.1651], ["Ga", 0.5, 0.3333, 0.1651], ["Ga", 0.6667, 0.6667, 0.1651], ["Ga", 0.8333, 1.0, 0.1651], ["Ga", 0.6667, 0.1667, 0.1651], ["Ga", 0.8333, 0.5, 0.1651], ["Ga", 0.0, 0.8333, 0.1651], ["Ga", 1.0, 0.3333, 0.1651], ["N", 0.0, 0.5, 0.1787], ["N", 0.1667, 0.8333, 0.1787], ["N", 0.0, 0.0, 0.1787], ["N", 0.1667, 0.3333, 0.1787], ["N", 0.3333, 0.6667, 0.1787], ["N", 0.3333, 0.1667, 0.1787], ["N", 0.5, 0.5, 0.1787], ["N", 0.6667, 0.8333, 0.1787], ["N", 0.5, 0.0, 0.1787], ["N", 0.6667, 0.3333, 0.1787], ["N", 0.8333, 0.6667, 0.1787], ["N", 0.8333, 0.1667, 0.1787], ["Ga", 0.0, 0.5, 0.2202], ["Ga", 0.1667, 0.8333, 0.2202], ["Ga", 0.0, 0.0, 0.2202], ["Ga", 0.1667, 0.3333, 0.2202], ["Ga", 0.3333, 0.6667, 0.2202], ["Ga", 0.3333, 0.1667, 0.2202], ["Ga", 0.5, 0.5, 0.2202], ["Ga", 0.6667, 0.8333, 0.2202], ["Ga", 0.5, 0.0, 0.2202], ["Ga", 0.6667, 0.3333, 0.2202], ["Ga", 0.8333, 0.6667, 0.2202], ["Ga", 0.8333, 0.1667, 0.2202], ["N", 0.1667, 0.6667, 0.2337], ["N", 0.3333, 1.0, 0.2337], ["N", 0.1667, 0.1667, 0.2337], ["N", 0.3333, 0.5, 0.2337], ["N", 0.5, 0.8333, 0.2337], ["N", 0.5, 0.3333, 0.2337], ["N", 0.6667, 0.6667, 0.2337], ["N", 0.8333, 1.0, 0.2337], ["N", 0.6667, 0.1667, 0.2337], ["N", 0.8333, 0.5, 0.2337], ["N", 0.0, 0.8333, 0.2337], ["N", 1.0, 0.3333, 0.2337], ["H", 0.3333, 1.0, 0.2554], ["H", 0.1667, 0.1667, 0.2554], ["H", 0.3333, 0.5, 0.2554], ["H", 0.5, 0.8333, 0.2554], ["H", 0.6667, 0.6667, 0.2554], ["H", 0.6667, 0.1667, 0.2554], ["H", 0.8333, 0.5, 0.2554], ["H", 0.0, 0.8333, 0.2554], ["H", 1.0, 0.3333, 0.2554], ["Sn", 0.4747, 0.2951, 0.7627], ["Sn", 0.9767, 0.3744, 0.8311], ["O", 0.7596, 0.8065, 0.7852], ["O", 0.677, 0.8378, 0.6352], ["N", 0.3436, 0.8848, 0.8234], ["O", 0.1354, 0.4703, 0.9143], ["Al", 0.9759, 0.0916, 0.8407], ["Al", 0.3569, 0.5876, 0.8353], ["O", 0.0478, 0.2289, 0.8133], ["Al", 0.8122, 0.006, 0.6519], ["N", 0.3437, 0.3213, 0.9084], ["N", 0.0185, 0.99, 0.9594], ["O", 0.1273, 0.0435, 0.6907], ["N", 0.323, 0.3817, 0.6814], ["O", 0.1467, 0.3492, 0.9609], ["O", 0.4783, 0.1806, 0.9172], ["O", 0.1633, 0.5257, 0.6847], ["N", 0.9322, 0.1697, 0.9177], ["O", 0.3141, 0.1492, 0.9613], ["O", 0.1942, 0.9565, 0.7386], ["N", 0.5483, 0.5186, 0.7546], ["O", 0.4088, 0.4627, 0.8459], ["O", 0.1782, 0.7841, 0.8716], ["Al", 0.8358, 0.7481, 0.6744], ["Sn", 0.6349, 0.1651, 0.9415], ["O", 0.1517, 0.0443, 0.7986], ["Al", 0.1749, 0.9897, 0.9455], ["N", 0.6926, 0.5426, 0.9063], ["Sn", 0.1446, 0.752, 0.7982], ["Al", 0.9136, 0.2443, 0.7268], ["O", 0.3902, 0.8329, 0.9075], ["Sn", 0.6319, 0.1224, 0.763], ["O", 0.2305, 0.7751, 0.7183], ["O", 0.9007, 0.7186, 0.8647], ["O", 0.0455, 0.5409, 0.8017], ["O", 0.563, 0.0274, 0.8665], ["N", 0.1546, 0.3426, 0.6351], ["Al", 0.7626, 0.9315, 0.7612], ["O", 0.8924, 0.1866, 0.8532], ["N", 0.5093, 0.9809, 0.9602], ["Sn", 0.7694, 0.1002, 0.8865], ["Al", 0.243, 0.1403, 0.8854], ["N", 0.3256, 0.5411, 0.7269], ["Al", 0.165, 0.9009, 0.7006], ["O", 0.8171, 0.2997, 0.8049], ["O", 0.6127, 0.3139, 0.9621], ["O", 0.0056, 0.6526, 0.9103], ["Al", 0.289, 0.6643, 0.7064], ["O", 0.4095, 0.0642, 0.7759], ["Al", 0.6653, 0.4915, 0.6477], ["N", 0.4525, 0.7801, 0.6847], ["O", 0.71, 0.0477, 0.676], ["Al", 0.5088, 0.782, 0.8926], ["O", 0.3586, 0.782, 0.7707], ["Al", 0.6703, 0.1714, 0.6522], ["N", 0.1792, 0.8236, 0.9572], ["Al", 0.0451, 0.8151, 0.8907], ["N", 0.3389, 0.6605, 0.6347], ["Sn", 0.1199, 0.5864, 0.8834], ["N", 0.8391, 0.6561, 0.6391], ["Al", 0.0137, 0.6808, 0.6497], ["O", 0.9281, 0.4766, 0.8644], ["Sn", 0.68, 0.6227, 0.9427], ["O", 0.3024, 0.4966, 0.7974], ["Al", 0.4775, 0.139, 0.702], ["O", 0.8057, 0.1549, 0.6326], ["O", 0.9101, 0.8525, 0.9052], ["O", 0.3119, 0.162, 0.6338], ["O", 0.5059, 0.7262, 0.8113], ["N", 0.355, 0.0921, 0.8615], ["Al", 0.7215, 0.6321, 0.7748], ["O", 0.7054, 0.8077, 0.9584], ["Sn", 0.5106, 0.4852, 0.8846], ["Al", 0.994, 0.3349, 0.9417], ["O", 0.9982, 0.4955, 0.9598], ["N", 0.6447, 0.596, 0.6809], ["O", 0.0243, 0.5302, 0.6356], ["Al", 0.0113, 0.6538, 0.9474], ["Sn", 0.8673, 0.9687, 0.9321], ["O", 0.0012, 0.7559, 0.6845], ["Al", 0.806, 0.5383, 0.8757], ["O", 0.5182, 0.0249, 0.6333], ["O", 0.8292, 0.2203, 0.9627], ["Sn", 0.3123, 0.4783, 0.9349], ["N", 0.7039, 0.8976, 0.8974], ["Al", 0.1898, 0.3936, 0.7033], ["O", 0.8439, 0.9098, 0.6848], ["Al", 0.7982, 0.8106, 0.8743], ["Sn", 0.1891, 0.1978, 0.6576], ["Sn", 0.5575, 0.2069, 0.8774], ["O", 0.336, 0.9932, 0.6834], ["O", 0.4505, 0.2682, 0.7198], ["O", 0.6587, 0.5826, 0.81], ["Sn", 0.4291, 0.6238, 0.7635], ["O", 0.1076, 0.1101, 0.8625], ["Sn", 0.8698, 0.445, 0.7737], ["Al", 0.471, 0.8641, 0.8018], ["O", 0.6389, 0.9816, 0.7889], ["Al", 0.3554, 0.8298, 0.9442], ["O", 0.6061, 0.8018, 0.7416], ["O", 0.858, 0.6521, 0.9624], ["O", 0.4003, 0.7305, 0.8612], ["Al", 0.3671, 0.8898, 0.8641], ["N", 0.4819, 0.4726, 0.9583], ["O", 0.673, 0.3419, 0.6336], ["O", 0.531, 0.5135, 0.6306], ["Al", 0.326, 0.9047, 0.7465], ["O", 0.1749, 0.9859, 0.9079], ["N", 0.7352, 0.2485, 0.9039], ["Sn", 0.608, 0.939, 0.7102], ["O", 0.6244, 0.2299, 0.6822], ["N", 0.6675, 0.317, 0.7609], ["N", 0.1788, 0.8221, 0.6362], ["Al", 0.1655, 0.5054, 0.6476], ["Al", 0.4476, 0.292, 0.9406], ["O", 0.243, 0.2303, 0.7584], ["O", 0.9628, 0.398, 0.7435], ["O", 0.1723, 0.5019, 0.8491], ["Al", 0.1272, 0.0398, 0.7602], ["Al", 0.9827, 0.0418, 0.7075], ["N", 0.4193, 0.2863, 0.8058], ["O", 0.4653, 0.6185, 0.9082], ["Sn", 0.3623, 0.8635, 0.6541], ["O", 0.8686, 0.6211, 0.7681], ["N", 0.6278, 0.402, 0.8586], ["N", 0.772, 0.0812, 0.7398], ["Sn", 0.4853, 0.4716, 0.7102], ["O", 0.9573, 0.9869, 0.745], ["O", 0.9821, 0.0396, 0.6365], ["O", 0.636, 0.6856, 0.8589], ["Al", 0.5412, 0.4334, 0.8285], ["Sn", 0.3344, 0.0696, 0.8175], ["O", 0.337, 0.6648, 0.9584], ["N", 0.4966, 0.0219, 0.7288], ["Sn", 0.2346, 0.2878, 0.7988], ["Al", 0.6867, 0.7561, 0.8222], ["O", 0.8343, 0.9133, 0.8402], ["Sn", 0.5101, 0.6607, 0.6554], ["N", 0.0291, 0.2255, 0.7036]]}, "definitions": "The barrier for holes is the channel's valence edge less the insulator's, and that for electrons is the insulator's conduction edge less the channel's. By our own rule, the glass's valence edge passes over one filled level for every 20 anions, which in oxides usually puts it 0.2 to 0.7 eV under the highest, and with nitrogen can put it further. Its conduction edge passes over up to as many empty levels that are spread over fewer than ten atoms.", "notes_on_the_results": {"known_limit": "Against 12 measured cases on GaN and SiC, ten of this method's conduction edges were within about 0.8 eV, as often high as low. MgO's was about 3 eV too low, and that of an oxide of Al and Ti 1.5 eV too high. So a change in the barrier for electrons between insulators was no better than predicting none. ", "why_null": "Most of this design's stacks have no gap, so charge can cross their interfaces and pin the line-up. The mean barriers are left null, as are those of each stack with no gap."}, "run_times": ["r²SCAN and HSE06 on the channel's crystal (4 atoms): 11 s on 16 vCPUs (Intel Xeon).", "melt, quench and vibrations of the glass with PET-MAD, 6 runs (124 atoms): 1,227 to 1,915 s each on 4 vCPUs (AMD EPYC, Intel Xeon).", "r²SCAN relaxation of the glass in the DFT code, 6 runs (124 atoms): 236 to 917 s each on 16 vCPUs (Intel Xeon).", "levels of the glass in the DFT code, once with HSE06 and twice with dielectric-dependent PBE0, 6 runs (124 atoms): 393 to 1,036 s each on 16 vCPUs (Intel Xeon).", "melt and quench of the insulator on the channel with PET-MAD, 10 runs (307 atoms): 857 to 1,522 s each on 16 vCPUs (AMD EPYC, Intel Xeon).", "r²SCAN relaxation of the stack in the DFT code, 10 runs (397 atoms): 455 to 1,430 s each on 16 vCPUs (Intel Xeon)."]}